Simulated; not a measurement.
{"formula": "BaAgSb", "space_group": "P6_3/mmc", "property": "lattice thermal conductivity", "of": {"temperature_K": 300}, "method": {"name": "the phonons' Boltzmann equation with three-phonon, four-phonon and isotope scattering, and wave-like tunnelling between branches, on forces from r²SCAN+rVV10", "program": "The DFT code, phono3py 4.13 and FourPhonon 1.3, with our own scripts for the force constants", "known_error": "In our test of r²SCAN near 300 K on 44 crystals that are bonded in three dimensions, it lay typically 13% above single crystals' measured values and 50% above polycrystals', and one in ten was off by a factor of 2."}, "notes": ["The crystal is taken as perfectly ordered, and any mixing of its elements on one kind of site, as in a solid solution, would usually lower the conductivity, and greatly if their masses differ widely.", "The conductivity is a mean over directions, for the perfect lattice as it is at 0 K, whether or not that survives to this temperature.", "The force constants were fitted to the forces in 92 randomly displaced supercells, without the long-range forces of Born charges, for which the crystal's gap in r²SCAN+rVV10 is too narrow.", "The strongest bonds set the cubic forces' share, which says little of a loosely held atom.", "The carriers' medians are weighted by the heat that each mode carries, and that of the free path needn't be the product of the other two. These medians follow whichever modes still carry the heat, so more scattering can raise them.", "Branches are counted from the lowest at each wavevector.", "The phonons' mesh has 2,025 wavevectors, and a listed mode's share of the heat is that of all its equivalent wavevectors together. The modes nearest Γ also stand for the longer waves that the mesh misses, so their shares, and those of the lowest frequencies, depend on the mesh.", "Tunnelling between branches is in the conductivity, and is left out of the shares of the heat and of the medians.", "The grains' walls are taken to scatter every phonon. The values by axis within one grain have the bulk crystal's tunnelling.", "Wavevectors q are in the reciprocal axes of the conventional cell.", "The values leave out spin–orbit coupling.", "The remaining notes are on the crystal's structure and ground state.", "With spin–orbit coupling a gap in r²SCAN+rVV10 is usually too narrow, so it needn't be nearer the real one than the gap without."], "caution": "Some of these results are doubtful; see the notes after them.", "values": {"conductivity_W_per_m_K": 3.2, "conductivity_by_axis_W_per_m_K": {"a": 3.5, "b": 3.5, "c": 2.6}, "isotopically_pure_conductivity_W_per_m_K": 3.2, "conductivity_in_100_nm_grains_W_per_m_K": 2.2, "conductivity_by_axis_within_one_100_nm_grain_W_per_m_K": {"a": 2.4, "b": 2.4, "c": 1.7}, "frequency_below_which_heat_is_carried_in_100_nm_grains_cm-1": {"50%": 49, "90%": 87}, "percent_of_heat_by_the_lowest_three_branches_in_100_nm_grains": 63, "lattice_thermal_diffusivity_mm2_per_s": 2.4, "isochoric_heat_capacity_MJ_per_m3_K": 1.31, "heat_carriers": {"median_free_path_nm": 29, "median_speed_km_per_s": 1.9, "median_lifetime_ps": 16, "percent_of_heat_capacity_that_carries_half_the_heat": 2.0}, "frequency_below_which_heat_is_carried_cm-1": {"50%": 43, "90%": 79}, "percent_of_heat_by_frequency_cm-1": {"0 to 20": 12, "20 to 30": 17, "30 to 40": 16, "40 to 50": 18, "50 to 60": 16, "60 to 70": 7, "70 to 80": 5, "80 to 90": 3, "90 to 100": 3, "over 100": 4}, "percent_of_heat_by_branch": {"1": 20, "2": 20, "3": 31, "4": 5, "5": 6, "6": 3, "7 to 18": 14}, "modes_that_carry_the_most_heat": [{"branch": 3, "at": "q = (1/15, 0, 0)", "equivalent_wavevectors": 6, "frequency_cm-1": 21, "speed_km_per_s": 3.9, "lifetime_ps": 70, "percent_of_heat": 4.4}, {"branch": 3, "at": "q = (1/15, 0, 1/9)", "equivalent_wavevectors": 12, "frequency_cm-1": 24, "speed_km_per_s": 3.7, "lifetime_ps": 41, "percent_of_heat": 3.7}, {"branch": 3, "at": "q = (0, 0, 1/9)", "equivalent_wavevectors": 2, "frequency_cm-1": 12, "speed_km_per_s": 2.9, "lifetime_ps": 370, "percent_of_heat": 3.3}, {"branch": 3, "at": "q = (1/15, 1/15, 1/9)", "equivalent_wavevectors": 12, "frequency_cm-1": 38, "speed_km_per_s": 3.6, "lifetime_ps": 30, "percent_of_heat": 2.1}, {"branch": 1, "at": "q = (1/15, 0, 1/9)", "equivalent_wavevectors": 12, "frequency_cm-1": 13, "speed_km_per_s": 1.9, "lifetime_ps": 82, "percent_of_heat": 1.9}, {"branch": 3, "at": "q = (2/15, 0, 1/9)", "equivalent_wavevectors": 12, "frequency_cm-1": 43, "speed_km_per_s": 3.6, "lifetime_ps": 28, "percent_of_heat": 1.9}, {"branch": 2, "at": "q = (1/15, 0, 0)", "equivalent_wavevectors": 6, "frequency_cm-1": 12, "speed_km_per_s": 2.2, "lifetime_ps": 85, "percent_of_heat": 1.7}, {"branch": 3, "at": "q = (1/15, 1/15, 0)", "equivalent_wavevectors": 6, "frequency_cm-1": 36, "speed_km_per_s": 3.8, "lifetime_ps": 41, "percent_of_heat": 1.7}], "heat_capacity_weighted_anharmonic_linewidth_percent_of_frequency": 1.8, "cubic_forces_at_classical_thermal_displacements_percent_of_harmonic": 22, "four_phonon_percent_of_heat_carrying_phonons_scattering": 11, "tunnelling_percent_of_conductivity": 2}, "structure": {"cell": {"a": 4.843, "c": 9.202}, "sites": [["Ba", "2a", 0, 0, 0], ["Ag", "2c", "1/3", "2/3", 0.25], ["Sb", "2d", "1/3", "2/3", 0.75]], "relaxed_in": "r²SCAN+rVV10", "starting_structure": "a calculated one from the Materials Project"}, "ground_state": {"method": "r²SCAN+rVV10", "program": "dft", "energy_above_hull_meV_per_atom": 0, "magnetic_order": "none"}, "notes_on_the_results": {"notes": ["The conductivity would be 13% higher without four-phonon scattering, and unchanged in the relaxation-time approximation.", "Our own correction for the longest sound waves, which phono3py's mesh samples poorly, gives 8% of the conductivity.", "By the fitted force constants, the lowest optical mode at Γ is 58 cm⁻¹, moving the atoms mostly perpendicular to c, with 56% of its kinetic energy on Ag and 44% on Sb; and the lowest mode of the waves that double the cell, at A, is 35 cm⁻¹, moving the atoms mostly perpendicular to c, with 35% of its kinetic energy on Ba, 33% on Ag and 32% on Sb. Under 40 cm⁻¹ the fit can be off by tens of cm⁻¹, and can hide a weak instability.", "A separate calculation of its harmonic spectrum, by frozen waves, found no imaginary mode at its own wavevectors.", "The remaining notes are on the crystal's structure and ground state.", "In r²SCAN+rVV10, a gap as narrow as this crystal's is often half the real one, or less."]}, "run_times": {"this_property": ["Drawing of randomly displaced supercells: 1 s on 4 vCPUs (AMD EPYC).", "r²SCAN+rVV10 single point, 96 runs: from 12 s (18 atoms, 3×3×3 k-mesh) to 44 s (30 atoms, 48 k-points) on 16 vCPUs, summing to 37 min.", "phono3py and FourPhonon, phonon Boltzmann transport with three-phonon scattering and randomly sampled four-phonon processes, after a fit of force constants to given forces (6 atoms, 2,025 three-phonon q-points): 2.4 min on 16 vCPUs (AMD EPYC).", "Together these used 10 vCPU-hours."]}}